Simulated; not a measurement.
{"material": "amorphous SiO₂/largely crystalline HfO₂ with an oxide layer of V, at 3.6×10¹⁴ cations/cm²", "family": "thinner and thicker dipole layers between amorphous silica and largely crystalline hafnia", "design": {"dopant": "V", "codopant": null, "share": 50, "cations": 4}, "added_cations_1e14_per_cm2": {"V": 3.63}, "method": "Learned potentials made this structure. NEP89 quenched the two films, and PET-MAD relaxed them, and then, with every mass set to 25 u, melted the middle of the stack at 5000 K, held it at 3200 K for 4.5 ps, cooled it to 1400 K in 9 ps and then to 100 K, and relaxed it. r²SCAN at 500 eV (PAW, Γ point, dipole correction) then relaxed it for up to 12 steps, towards 0.12 eV/Å. Atoms tagged 0 stayed where the potentials put them, and those tagged 2 moved as one body. The undoped stacks' and crystalline oxides' values were calculated beforehand in the DFT code, with the same PAW files. A threshold shift is the vacuum step of a blank, which is the same stack with a layer of HfO₂, less this stack's. The blank's layer has as many cations as this one. What HSE06 adds to the blank is taken from a blank with eight. No cell was tested for whether bonds still join the silica to the hafnia.", "check_against_measurements": "At this dose the method failed its check. With La, Al and Y, mean shifts from the blank were 0.165 V off, where predicting no shift gives 0.166, though the three came out in the measured order. From the stack with no layer, which wasn't the check's zero, they were 0.05 V off. The measured values were interpolated or scaled from other doses, and the other elements and quantities are unchecked at this one. No measured shift was compared for V.", "limits": "There is no silicon channel, gate metal or fixed charge, and the layer was put at the interface by hand. The potentials have no explicit long-range electrostatics. PET-MAD's energies favour large dipoles more than r²SCAN's do, so it probably exaggerates differences between layers. The slab's free faces can set its gap. The melt's height is fixed by an assumed volume for each oxide, which the added thickness mostly repeats.", "note": "This is one small glass. Its step scatters from glass to glass by 0.6 to 1.2 V, depending on the layer, so only the mean of many is a prediction. A state's shares are as the DFT code divides it among the atoms, and another division would give other shares.", "zero_of_the_shifts": "The blank only adds HfO₂ to HfO₂, which should shift nothing, yet its vacuum step lies 0.21 ± 0.05 V from that of the stack with no layer, for an unknown cause. So the zero of these shifts is unsure by about that much, and those from the blank were mostly more negative than the measured ones. This layer's mean shift is negative from the blank and positive from the stack with no layer, so the calculation doesn't show which way it moves a threshold.", "threshold_shift_of_all_cells_V": {"mean": -0.183, "standard_error": 0.064, "cells": 127, "mean_from_the_stack_with_no_layer": 0.032}, "r2SCAN": {"vacuum_step_hafnia_less_silica_eV": -1.917, "slab_gap_eV": 2.774, "highest_filled_state_shares": {"O": 0.96, "Si": 0.01, "Hf": 0.03, "V": 0.0}, "lowest_empty_state_shares": {"O": 0.26, "Si": 0.0, "Hf": 0.05, "V": 0.68}, "threshold_shift_V": 1.0, "largest_force_left_eV_per_angstrom": 0.069, "dopants": {"V": {"effective_coordination_number": 3.67, "oxygen_bond_angstrom": 1.713, "share_of_its_oxygens_on_Si": 0.31, "share_of_its_oxygens_on_Hf": 0.62}}, "Si_O_Si_bridges": 39, "oxygens_on_one_Si": 18, "O_O_bonds": 0}, "structure_from_the_learned_potentials": {"cell_angstrom": [10.5, 10.5, 28.0], "elements": "O Si O O O O O O Si Si O O O Si O O O Si O O Si O O O Si Si O Si Si Si Si O O O O O O Si Si O Si O Si O O O O O Si Si O O O Si O O O Si O O Si O Si O O Si Si O O O O O Hf O O O Hf O O O O O O O O O Hf O Hf O O O O O O O Hf O O O O O Hf O Hf O O O Hf O Hf Hf Hf O O O Hf O Hf Hf O O O Hf Hf O Hf O Hf O O Hf O O O Hf O Hf Hf Hf O Hf O O O O O O O V O V O O O O V V", "tags": "11000011000111110101000110110001100010001001010111000100100101010110100021211122221122221212212211122111121222221212111121122122212211111212211111111111111111", "positions_angstrom": [[0.514, 2.321, 10.116], [0.806, 1.039, 9.171], [7.84, 9.416, 5.551], [8.157, 5.403, 7.34], [1.144, 0.239, 5.797], [3.814, 4.537, 5.538], [6.857, 8.922, 10.137], [6.973, 0.935, 9.478], [5.002, 1.686, 6.073], [2.759, 5.348, 6.5], [5.724, 2.92, 5.327], [5.137, 3.996, 12.385], [4.664, 10.435, 9.902], [4.018, 0.566, 11.25], [8.005, 7.017, 11.273], [9.846, 5.572, 12.23], [7.448, 3.324, 8.848], [8.623, 5.531, 11.149], [1.737, 1.59, 7.919], [5.068, 0.928, 12.46], [8.158, 5.497, 5.712], [0.932, 2.723, 5.599], [3.029, 6.828, 5.919], [9.216, 5.088, 9.692], [7.98, 10.442, 13.59], [9.995, 9.21, 8.603], [9.56, 8.708, 10.076], [1.534, 9.616, 11.552], [6.322, 9.556, 6.117], [4.019, 7.942, 6.535], [8.679, 4.283, 8.39], [5.268, 5.566, 9.921], [4.509, 8.442, 14.363], [1.177, 5.092, 6.399], [6.14, 9.698, 7.734], [0.122, 8.522, 5.554], [6.195, 6.348, 15.558], [4.744, 5.787, 8.397], [5.435, 4.437, 5.782], [9.903, 0.354, 8.652], [5.743, 4.341, 10.931], [5.652, 0.36, 5.456], [0.051, 3.935, 6.177], [10.116, 7.682, 14.35], [9.838, 3.474, 7.572], [5.368, 2.984, 10.083], [8.956, 8.503, 7.59], [1.157, 8.044, 11.822], [10.329, 2.072, 17.112], [6.266, 2.28, 8.944], [4.578, 7.365, 7.971], [5.369, 8.294, 5.703], [9.338, 4.465, 5.223], [8.196, 8.579, 10.97], [8.583, 6.984, 5.312], [2.973, 9.179, 6.444], [1.499, 10.312, 10.056], [1.333, 9.26, 6.401], [5.412, 1.902, 7.618], [3.079, 1.862, 11.035], [9.041, 8.372, 5.968], [3.141, 9.855, 11.964], [1.845, 1.586, 6.3], [8.282, 9.488, 12.296], [5.596, 4.886, 7.344], [4.077, 7.588, 18.617], [6.136, 10.067, 9.299], [3.397, 1.702, 5.89], [9.335, 10.466, 14.579], [3.217, 5.222, 8.083], [0.969, 8.95, 7.958], [6.674, 5.241, 5.083], [6.437, 7.724, 22.491], [3.207, 3.315, 16.76], [10.394, 5.986, 22.864], [9.314, 6.223, 19.339], [4.354, 10.385, 14.167], [8.312, 2.788, 19.262], [2.336, 9.482, 22.911], [5.14, 9.473, 22.86], [2.654, 4.227, 21.087], [10.435, 4.238, 20.901], [5.065, 1.886, 14.996], [6.239, 1.467, 18.062], [2.336, 5.976, 22.905], [7.91, 0.728, 21.1], [6.436, 0.725, 22.487], [7.582, 9.478, 22.917], [0.714, 7.348, 18.929], [10.441, 0.729, 20.904], [4.75, 10.193, 16.276], [10.386, 2.489, 22.855], [2.66, 0.727, 21.096], [7.333, 4.54, 11.355], [5.191, 7.719, 20.902], [7.913, 7.732, 21.106], [2.555, 3.922, 18.393], [3.791, 6.044, 19.211], [8.326, 5.603, 17.032], [5.183, 4.224, 20.895], [2.33, 2.481, 22.906], [0.732, 1.778, 15.879], [4.508, 1.691, 16.993], [8.121, 9.311, 19.22], [0.785, 1.171, 14.007], [10.443, 7.743, 20.911], [1.138, 9.427, 19.06], [7.907, 4.233, 21.094], [3.774, 5.976, 21.378], [7.577, 2.478, 22.906], [9.025, 5.982, 21.39], [1.186, 4.23, 22.484], [7.788, 7.383, 18.325], [5.189, 0.72, 20.9], [9.905, 7.834, 17.621], [5.139, 5.969, 22.856], [9.792, 8.892, 15.851], [9.441, 0.77, 17.568], [5.83, 8.472, 15.802], [9.702, 4.398, 18.426], [5.135, 2.477, 22.853], [7.685, 1.483, 13.192], [5.965, 3.996, 17.131], [1.192, 7.732, 22.494], [1.187, 0.731, 22.489], [1.596, 6.071, 13.649], [3.776, 9.477, 21.383], [7.582, 5.975, 22.915], [9.02, 2.482, 21.381], [7.813, 8.475, 16.513], [10.392, 9.49, 22.875], [3.77, 2.478, 21.376], [4.17, 2.904, 19.14], [2.857, 0.736, 17.798], [1.169, 9.5, 16.438], [6.115, 2.661, 13.516], [6.816, 5.687, 19.111], [6.432, 4.226, 22.483], [7.883, 0.743, 18.788], [9.029, 9.482, 21.395], [2.661, 7.73, 21.099], [6.266, 3.857, 19.126], [3.818, 9.114, 19.21], [0.716, 2.823, 18.365], [2.607, 7.701, 17.747], [0.543, 10.472, 12.452], [2.078, 4.442, 10.996], [9.335, 3.323, 16.818], [6.711, 9.837, 14.41], [6.977, 4.967, 16.048], [1.048, 2.801, 12.921], [2.249, 9.645, 17.831], [2.562, 0.545, 14.359], [7.173, 3.983, 14.678], [1.039, 5.393, 18.33], [5.514, 7.714, 17.797], [1.698, 2.945, 11.309], [0.424, 6.846, 12.976]]}, "structure_after_r2SCAN": {"cell_angstrom": [10.5, 10.5, 28.0], "elements": "O Si O O O O O O Si Si O O O Si O O O Si O O Si O O O Si Si O Si Si Si Si O O O O O O Si Si O Si O Si O O O O O Si Si O O O Si O O O Si O O Si O Si O O Si Si O O O O O Hf O O O Hf O O O O O O O O O Hf O Hf O O O O O O O Hf O O O O O Hf O Hf O O O Hf O Hf Hf Hf O O O Hf O Hf Hf O O O Hf Hf O Hf O Hf O O Hf O O O Hf O Hf Hf Hf O Hf O O O O O O O V O V O O O O V V", "tags": "11000011000111110101000110110001100010001001010111000100100101010110100021211122221122221212212211122111121222221212111121122122212211111212211111111111111111", "positions_angstrom": [[0.473, 2.329, 10.097], [0.795, 1.048, 9.16], [7.84, 9.416, 5.551], [8.157, 5.403, 7.34], [1.144, 0.239, 5.797], [3.814, 4.537, 5.538], [6.814, 8.895, 10.114], [6.94, 0.927, 9.503], [5.002, 1.686, 6.073], [2.759, 5.348, 6.5], [5.724, 2.92, 5.327], [5.068, 4.011, 12.354], [4.614, 10.411, 9.849], [3.957, 0.581, 11.167], [8.003, 6.996, 11.263], [9.843, 5.513, 12.2], [7.448, 3.324, 8.848], [8.604, 5.505, 11.14], [1.737, 1.59, 7.919], [5.005, 0.947, 12.369], [8.158, 5.497, 5.712], [0.932, 2.723, 5.599], [3.029, 6.828, 5.919], [9.208, 5.084, 9.69], [7.858, 10.423, 13.534], [9.995, 9.21, 8.603], [9.534, 8.712, 10.072], [1.499, 9.573, 11.521], [6.322, 9.556, 6.117], [4.019, 7.942, 6.535], [8.679, 4.283, 8.39], [5.262, 5.574, 9.92], [4.364, 8.414, 14.224], [1.177, 5.092, 6.399], [6.14, 9.698, 7.734], [0.122, 8.522, 5.554], [5.963, 6.268, 15.457], [4.744, 5.787, 8.397], [5.435, 4.437, 5.782], [9.903, 0.354, 8.652], [5.72, 4.348, 10.921], [5.652, 0.36, 5.456], [0.051, 3.935, 6.177], [10.096, 7.601, 14.226], [9.838, 3.474, 7.572], [5.365, 2.987, 10.072], [8.956, 8.503, 7.59], [1.183, 7.984, 11.746], [10.148, 2.003, 17.018], [6.266, 2.28, 8.939], [4.578, 7.365, 7.971], [5.369, 8.294, 5.703], [9.338, 4.465, 5.223], [8.156, 8.556, 10.94], [8.583, 6.984, 5.312], [2.973, 9.179, 6.444], [1.473, 10.313, 10.05], [1.333, 9.26, 6.401], [5.412, 1.902, 7.618], [3.035, 1.88, 10.934], [9.041, 8.372, 5.968], [3.1, 9.879, 11.934], [1.845, 1.586, 6.3], [8.198, 9.462, 12.264], [5.596, 4.886, 7.344], [3.854, 7.519, 18.465], [6.109, 10.061, 9.29], [3.397, 1.702, 5.89], [9.194, 10.4, 14.531], [3.217, 5.222, 8.083], [0.969, 8.95, 7.958], [6.674, 5.241, 5.083], [6.141, 7.645, 22.338], [2.999, 3.261, 16.587], [10.097, 5.907, 22.712], [9.062, 6.147, 19.202], [4.255, 10.361, 14.042], [8.101, 2.707, 19.131], [2.039, 9.403, 22.759], [4.844, 9.394, 22.708], [2.357, 4.148, 20.935], [10.138, 4.158, 20.748], [4.976, 1.847, 14.904], [6.021, 1.421, 17.974], [2.039, 5.897, 22.753], [7.613, 0.648, 20.947], [6.139, 0.646, 22.335], [7.285, 9.399, 22.765], [0.501, 7.287, 18.811], [10.144, 0.65, 20.751], [4.602, 10.138, 16.167], [10.089, 2.41, 22.702], [2.363, 0.648, 20.944], [7.311, 4.525, 11.361], [4.894, 7.64, 20.75], [7.616, 7.653, 20.954], [2.349, 3.885, 18.209], [3.533, 5.977, 19.057], [8.132, 5.543, 16.897], [4.887, 4.144, 20.742], [2.033, 2.402, 22.754], [0.567, 1.721, 15.801], [4.311, 1.639, 16.857], [7.912, 9.234, 19.073], [0.71, 1.141, 13.942], [10.146, 7.664, 20.759], [0.918, 9.351, 18.922], [7.61, 4.154, 20.942], [3.477, 5.897, 21.225], [7.28, 2.399, 22.753], [8.728, 5.903, 21.238], [0.89, 4.151, 22.332], [7.582, 7.303, 18.167], [4.892, 0.641, 20.747], [9.707, 7.756, 17.496], [4.842, 5.89, 22.704], [9.642, 8.784, 15.711], [9.254, 0.711, 17.469], [5.655, 8.408, 15.675], [9.5, 4.33, 18.309], [4.838, 2.398, 22.701], [7.61, 1.465, 13.122], [5.764, 3.887, 16.996], [0.895, 7.653, 22.342], [0.89, 0.652, 22.336], [1.622, 6.001, 13.578], [3.479, 9.398, 21.23], [7.285, 5.896, 22.763], [8.723, 2.403, 21.228], [7.638, 8.36, 16.349], [10.095, 9.411, 22.722], [3.474, 2.398, 21.224], [3.92, 2.828, 18.971], [2.651, 0.661, 17.655], [0.982, 9.431, 16.297], [6.021, 2.622, 13.433], [6.572, 5.591, 18.939], [6.135, 4.147, 22.33], [7.674, 0.672, 18.646], [8.732, 9.403, 21.242], [2.364, 7.65, 20.947], [6.029, 3.765, 18.994], [3.579, 9.041, 19.069], [0.531, 2.766, 18.261], [2.401, 7.643, 17.576], [0.487, 10.369, 12.449], [2.016, 4.474, 10.969], [9.15, 3.248, 16.711], [6.557, 9.83, 14.319], [6.772, 4.904, 15.951], [1.042, 2.776, 12.879], [2.046, 9.576, 17.7], [2.486, 0.568, 14.336], [7.072, 3.949, 14.593], [0.815, 5.344, 18.205], [5.298, 7.654, 17.669], [1.662, 2.967, 11.268], [0.451, 6.773, 12.895]]}, "run_times": ["melt and quench of 2 cells with the learned potential PET-MAD, 64 runs (158 atoms): 4,164 to 5,514 s each on 4 vCPUs (AMD EPYC).", "r²SCAN relaxation, 128 runs (158 atoms): 107 to 878 s each on 16 vCPUs (AMD EPYC, Intel Xeon).", "HSE06 single point, 4 runs (158 atoms): 490 to 1,251 s each on 16 vCPUs (AMD EPYC, Intel Xeon)."]}